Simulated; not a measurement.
{"formula": "Sc2GeSe4", "space_group": "Fd-3m", "property": "point defect", "of": {"defect": "Ga on Ge's site"}, "method": {"name": "HSE06 supercell at one k-point, with the atoms held where r²SCAN+rVV10 left them after a search in PBEsol, and corrected for its size", "program": "VASP 6.6.1, with our DFT code for the band gap and the permittivities, our DFT code for the step to the valence-band top, and pydefect 0.10.1 for the correction", "known_error": "Twenty donors' levels were 0.13 eV from measured ones on average, but the eight deeper than 0.1 eV were 0.3 off and the worst 1.2. Any check of this hybrid's levels against measurement, here or in the notes, used r²SCAN's step from the supercell's highest filled level to the valence-band top. None was repeated with the hybrid's own step, which is used here. That step is calculated in our DFT code, and is taken to be the same in VASP."}, "notes": ["Charges from +1 to −1 were calculated, in a supercell of 56 atoms whose images lie 11.3 Å apart. There, at one mean-value k-point, away from Γ, VASP relaxed eight defect structures with PBEsol, and then, with r²SCAN+rVV10, the best at each charge that the defect held. A relaxation stops, often at its first step in the second functional, once it is predicted to gain under 4 meV more in the first or 8 meV in the second, and that gain is counted. One that runs out of steps may have up to 50 meV left. The size correction (after Kumagai and Oba) uses a static permittivity of 21.", "Only the nearest neighbours are listed, so longer bonds may be left out."], "caution": "Some of these results are doubtful; see the notes after them.", "values": {"host_band_gap_eV": 1.25, "stable_charges": [1, -1], "further_charges_may_be_stable": true, "transition_levels": [{"charges": "+1/-1", "above_valence_band_eV": 0.8, "below_conduction_band_eV": 0.45}]}, "structure": {"origin_choice": 2, "cell": {"a": 11.253}, "sites": [["Sc", "16c", 0, 0, 0], ["Ge", "8b", 0.375, 0.375, 0.375], ["Se", "32e", 0.2402, 0.2402, 0.2402]], "relaxed_in": "r²SCAN+rVV10", "starting_structure": "a calculated one from the Open Quantum Materials Database"}, "ground_state": {"method": "r²SCAN+rVV10", "program": "our DFT code", "energy_above_hull_meV_per_atom": 88, "magnetic_order": "none"}, "notes_on_the_results": {"notes": ["VASP then ran HSE06 on three of the defect's structures and on the perfect cell, with the atoms held. Those are the states that were stable in r²SCAN or might become so, and the hybrid hasn't tested any other charge. The valence-band top is the perfect cell's highest level, moved by HSE06's own step from its k-point to the true top, and the gap of 1.2 eV is HSE06's by our DFT code. The step from the perfect cell's highest filled level to the valence-band top is 0.24 eV, by two HSE06 runs in our DFT code on r²SCAN+rVV10's structures: the perfect supercell at its one k-point, and the crystal's own cell on a k-mesh. Having only one k-point shifts that level, usually downwards through the exact exchange, and counting the step from it cancels that error.", "As the Fermi level rises through the gap, the defect's charge goes from +1 to −1. (+1/−1) lies 0.80 eV above the valence-band top and 0.45 eV below the conduction-band bottom. It takes more than one electron at once, but there the charge 0 lies 0.01 eV higher, so near that a negative U isn't shown.", "Counting from the valence-band top, the study from r²SCAN+rVV10's energies, in the same gap, has (+1/−1) at 0.66 eV. Not all of that study's levels are settled.", "At a charge of −1, it has 4 Se at 2.62 Å, where Ge had 4 Se at 2.63 Å. At a charge of +1, it has 4 Se at 2.47 Å, where Ge had 4 Se at 2.63 Å.", "The remaining notes are on the crystal's structure and ground state.", "Another structure of this formula, one built by analogy in space group Pnma, lies 16 meV per atom below the crystal.", "At its size, the gap in r²SCAN+rVV10 is typically 20 to 40% too narrow, by our tests, and can be under half the real one."]}, "run_times": {"this_property": ["Our DFT code, r²SCAN single point, 2 runs (14 atoms): 8 s (3×3×3 k-mesh) and 10 s (5×5×5 k-mesh) on 4 vCPUs (AMD EPYC).", "Our DFT code, r²SCAN single point with band energies, 3 runs (14 atoms, 4×4×4 k-mesh): from 12 s (bands at 15 k-points) to 16 s (bands at 33 k-points) on 4 vCPUs (AMD EPYC), summing to 42 s.", "Our DFT code, HSE06 single point with band energies (14 atoms, 4×4×4 k-mesh, bands at 2 k-points): 1.9 min on 16 vCPUs (AMD EPYC).", "Our DFT code, r²SCAN single point with band energies (14 atoms, 4×4×4 k-mesh, bands at 4 k-points): 9 s on 4 vCPUs (AMD EPYC).", "Our DFT code, r²SCAN DFPT Γ-point phonons, permittivity and Born charges with their ground state (14 atoms, 4×4×4 k-mesh, 6×6×6 k-mesh for the density and further k-points of its own for the field's response): 73 s on 16 vCPUs (AMD EPYC).", "pydefect, finite-size charge corrections, 10 runs: 2 to 3 s each on 4 vCPUs, summing to 22 s.", "Our DFT code, HSE06 single point of the perfect supercell for the step to the valence-band top (56 atoms, 1 k-point): 15 s on 16 vCPUs (Intel Xeon).", "Our DFT code, HSE06 single point with band edges for the step to the valence-band top (14 atoms, 80 k-points): 3.1 min on 16 vCPUs (Intel Xeon).", "Its runs, timed or not, include those on the perfect crystal, and the semilocal search for the defect's structures."]}}